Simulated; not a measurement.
{"formula": "Li3La2CeS6", "space_group": "C2/m", "property": "magnetic ground state among collinear orders", "method": {"name": "r²SCAN", "program": "dft", "known_error": "On compounds of Ce, Yb and the actinides in our tests, it told rightly whether a magnet has a net moment or is an antiferromagnet in 29 of 41, and gave moments to 30 of 43 that have no magnetic order. Its competing phases and elements may have used any of our builds. Put on one zero, their energies agreed within 0.13 meV per atom in nine of ten, but about one magnetic run in fifty ended in another state."}, "notes": ["The moments are spins alone, and a site's is that within a sphere whose radius is about 0.4 of its atom's shortest bond.", "r²SCAN leaves the 4f electron of trivalent Ce at the Fermi level, which can make an insulator a metal. A partly filled 4f shell has several states in r²SCAN, and a calculation can end in one that is up to 0.1 eV per atom above the lowest.", "Beside the open 4f shell of trivalent Ce, Eu or Yb, the gap in r²SCAN usually opens at the 4f levels, and was 4 to 8 times too narrow in our tests on five oxides.", "The moment on Ce is the spin alone, without the orbital moment, which opposes the spin and is usually larger."], "caution": "Some of these results are doubtful; see the notes after them.", "structure": {"cell": {"a": 7.172, "b": 12.439, "c": 6.641, "beta": 110.99}, "sites": [["Li", "2a", 0, 0, 0], ["Li", "4g", 0, 0.3402, 0], ["La", "4h", 0, 0.1672, 0.5], ["Ce", "2d", 0, 0.5, 0.5], ["S", "4i", 0.2549, 0, 0.7563], ["S", "8j", 0.2499, 0.3352, 0.7565]], "relaxed_in": "r²SCAN", "starting_structure": "a calculated one from the Alexandria database"}, "values": {"magnetic_order": "ferromagnetic", "kind_of_order_is_decided_in_this_method": false, "net_moment_μB_per_formula_unit": 1.0, "magnetisation_T": 0.042, "site_moments_μB": {"Ce": 0.99}, "list_of_orders": [{"order": "parallel spins", "energy_meV_per_magnetic_atom": 0}, {"order": "spins opposed in all of the Ce–Ce pairs at 6.64 Å and none at 7.18 Å", "energy_meV_per_magnetic_atom": 0.0}, {"order": "spins opposed in none of the Ce–Ce pairs at 6.64 Å and 2/3 at 7.18 Å", "energy_meV_per_magnetic_atom": 0.3}, {"order": "spins opposed in all of the Ce–Ce pairs at 6.64 Å and 2/3 at 7.18 Å", "energy_meV_per_magnetic_atom": 0.4}]}, "ground_state": {"method": "r²SCAN", "program": "dft", "energy_above_hull_meV_per_atom": 56}, "notes_on_the_results": {"notes": ["By their coarse meshes of k-points, the list's energies can be several meV off.", "The lowest orders that were compared lie within 1 meV per magnetic atom of each other, so in this method the crystal would order only below about 10 K, if at all, unless other pairs of spins couple more strongly.", "The magnetic order is undecided, since the lowest states are too close to rank with confidence. One of them has opposed spins and no net moment, and the values are for another.", "This is the lowest state found from seven collinear starts. The list's distances and energies, per Ce, are from rougher runs with fewer k-points, on the structure relaxed from parallel spins. With the full k-points, and relaxed only where that promised a gain, the best other state lies within 0.1 meV per Ce of it. The list leaves out the state without moments, which lies at +631."]}}